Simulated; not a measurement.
{"formula": "La4Sn5Ge2", "space_group": "P2/m", "property": "relaxed structure and formation energy", "method": {"name": "r²SCAN", "program": "dft", "known_error": "On alloys and other crystals with few anions or none in our tests, it missed measured formation enthalpies by 0.05 eV per atom and volumes by 1.5% on average. Its competing phases and elements may have used any of our builds. Put on one zero, their energies agreed within 0.13 meV per atom in nine of ten, but about one magnetic run in fifty ended in another state."}, "notes": ["A learned potential took the relaxation's first steps, and DFT finished it. No distortion of lower symmetry was looked for, except any that an order of spins or orbitals brings, so the crystal may be unstable against one.", "The values with spin–orbit coupling rest on a further run, with no atom moved. All the others leave it out.", "The hull is built from a list of measured and predicted phases of these elements, in the same method. Most of those were relaxed by a learned potential and then loosely by DFT, which in a few left the potential's cell as it was.", "The states at the Fermi level are averaged over about 0.1 eV.", "A label such as La1 counts that element's sites, in the structure's order.", "The formation energy is relative to double hcp La, grey Sn and diamond Ge.", "Our list of phases has no other structure of this formula, so none was compared.", "r²SCAN puts grey tin, the reference for Sn, about 0.1 eV per atom too far below white tin, the metal (against the real difference in Mehl et al., arXiv:2010.07168). So a metal's formation energy can be about 0.1 eV too high for each Sn atom, as our fit to measured intermetallics also finds, with a wide scatter. That changes its energy above the hull only where elemental Sn is a competing phase."], "values": {"formation_energy_eV_per_atom": -0.786, "energy_above_hull_meV_per_atom": 10, "cohesive_energy_eV_per_atom": 4.4, "band_gap_eV": 0.0, "states_at_fermi_level_per_eV_per_atom": 0.39, "unenhanced_sommerfeld_coefficient_mJ_per_K2_per_mol_of_atoms": 0.93, "density_g_per_cm3": 6.84, "volume_Å3_per_atom": 28.59, "magnetic_order": "none", "formation_energy_with_spin_orbit_eV_per_atom": -0.789, "band_gap_with_spin_orbit_eV": 0.0, "states_at_fermi_level_with_spin_orbit_per_eV_per_atom": 0.39, "dimensions_of_bonding": 3, "is_polar": false, "nearest_neighbours_Å": {"Ge–Ge": 2.54, "Sn–Ge": 2.79, "Sn–Sn": 2.98, "La–Ge": 3.25}, "neighbours": {"La1": "4 Ge (2 at 3.30 and 2 at 3.38 Å) and 6 Sn (4 at 3.37 and 2 at 3.60 Å)", "La2": "2 Ge at 3.25 Å and 8 Sn at 3.31 to 3.57 Å", "Sn1": "4 Sn (2 at 3.07 and 2 at 3.11 Å) and 4 La at 3.31 Å", "Sn2": "1 Ge at 2.79 Å, 3 Sn (1 at 2.98, 1 at 3.07 and 1 at 3.62 Å) and 6 La (2 at 3.37, 2 at 3.47 and 2 at 3.60 Å)", "Sn3": "1 Ge at 2.88 Å, 3 Sn (1 at 3.02, 1 at 3.11 and 1 at 3.62 Å) and 6 La (2 at 3.37, 2 at 3.41 and 2 at 3.57 Å)", "Ge": "1 Ge at 2.54 Å, 2 Sn at 2.79 and 2.88 Å and 6 La (2 at 3.25, 2 at 3.30 and 2 at 3.38 Å)"}, "lowest_mixture_of_other_formulas": [{"formula": "La3Sn5", "space_group": "Fdd2", "share_of_atoms": 0.582, "formation_energy_eV_per_atom": -0.801, "structure_is_by_analogy": true}, {"formula": "La3Ge5", "space_group": "Fdd2", "share_of_atoms": 0.291, "formation_energy_eV_per_atom": -0.855, "structure_is_from": "the Materials Project"}, {"formula": "La2Sn5", "space_group": "Cmmm", "share_of_atoms": 0.127, "formation_energy_eV_per_atom": -0.641, "structure_is_from": "the Materials Project"}], "energy_above_that_mixture_meV_per_atom": 10}, "structure": {"cell": {"a": 7.693, "b": 4.556, "c": 8.988, "beta": 93.37}, "sites": [["La", "2m", 0.2637, 0, 0.6028], ["La", "2m", 0.2778, 0, 0.1382], ["Sn", "1b", 0, 0.5, 0], ["Sn", "2n", 0.0487, 0.5, 0.3419], ["Sn", "2n", 0.366, 0.5, 0.8703], ["Ge", "2n", 0.4114, 0.5, 0.3763]], "relaxed_in": "r²SCAN", "before_relaxation": {"source": "a calculated one from the Alexandria database", "space_group": "P2/m", "cell": {"a": 7.729, "b": 4.511, "c": 9.063, "beta": 93.56}, "sites": [["La", "2m", 0.2653, 0, 0.5993], ["La", "2m", 0.2802, 0, 0.1393], ["Sn", "1b", 0, 0.5, 0], ["Sn", "2n", 0.0454, 0.5, 0.3404], ["Sn", "2n", 0.3639, 0.5, 0.8701], ["Ge", "2n", 0.4126, 0.5, 0.3746]]}}, "notes_on_the_results": {"notes": ["The relaxed crystal is itself among the listed phases, one from Alexandria.", "No lower state came from starting with parallel or opposed spins."]}, "run_times": {"relaxation_and_ground_state": ["The learned potential PET-MAD, first guess at the structure, which DFT may not use (11 atoms): 12 s on 4 vCPUs (Intel Xeon).", "r²SCAN single point, 3 runs (11 atoms): from 13 s (108 k-points, light settings) to 19 s (36 k-points, spin-polarised) on 4 vCPUs (AMD EPYC), summing to 48 s.", "r²SCAN single point, 9 runs: from 11 s (11 atoms, 108 k-points, spin-polarised, light settings) to 21 s (22 atoms, 54 k-points, spin-polarised, light settings) on 16 vCPUs (AMD EPYC), summing to 2.2 min.", "r²SCAN relaxation (11 atoms, 120 k-points, 7 steps): 19 s on 16 vCPUs (AMD EPYC).", "r²SCAN single point with band energies (11 atoms, 144 k-points, bands at 218 k-points): 17 s on 16 vCPUs (Intel Xeon).", "r²SCAN single point with density of states (11 atoms, 72 k-points, 576-point k-mesh for the density of states): 13 s on 16 vCPUs (AMD EPYC).", "r²SCAN+SOC single point with density of states (11 atoms, 72 k-points, 576-point k-mesh for the density of states): 60 s on 16 vCPUs (Intel Xeon).", "Together these used 68 vCPU-minutes."]}}